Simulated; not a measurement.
{"formula": "SiO2", "space_group": "C222_1", "property": "point defect", "of": {"defect": "interstitial Li"}, "method": {"name": "r²SCAN supercell at one k-point, searched from several starting structures in PBEsol, corrected for its size, and set against HSE06's band edges", "program": "VASP 6.6.1, with our DFT code for the band edges and the permittivity, and pydefect 0.10.1 for the correction"}, "notes": ["Charges from +1 to −1 were calculated, in a supercell of 48 atoms whose images lie 9.6 Å apart. There, at one mean-value k-point, away from Γ, VASP relaxed nine defect structures with PBEsol, and then, with r²SCAN, the best at each charge that the defect held. A relaxation stops, often at its first step in the second functional, once it is predicted to gain under 4 meV more in the first or 8 meV in the second, and that gain is counted. One that runs out of steps may have up to 50 meV left. The size correction (after Kumagai and Oba) uses a static permittivity of 3.8 to 3.9 by axis.", "Only its likeliest places were calculated, so a lower one may have been missed. Only the nearest neighbours are listed, so longer bonds may be left out. HSE06 often makes so wide a gap too narrow, by a few tenths of an eV or, in the widest, by over 2 eV, so levels may lie further from one edge or both than is given, and one just inside the true gap may be missed. The edges' error also passes into the formation energies of charged states, and of those with a shallow or localised carrier.", "The remaining notes are on the crystal's structure and ground state.", "The gap in r²SCAN is typically 20 to 30% too narrow, by our tests."], "caution": "Some of these results are doubtful; see the notes after them.", "values": {"host_band_gap_eV": 7.49, "stable_charges": [1, 0], "further_charges_may_be_stable": true, "transition_levels": [{"charges": "+1/0", "above_valence_band_eV": 5.78, "below_conduction_band_eV": 1.71, "kind": "electron localised at the defect"}], "formation_energy_with_fermi_level_at_valence_band_top_eV": {"+1": -3.99, "0": 1.79}, "formation_energy_with_fermi_level_in_mid_gap_eV": -0.24, "growth_for_these_energies": {"favours_the_defect": "most", "chemical_potentials_from_elements_at_0_K_eV": {"Li": -1.46}, "in_equilibrium_with": ["elemental Si", "solid Li₂Si₃O₇ from the Materials Project"]}, "unpaired_electrons": {"+1": 0, "0": 1}, "capture_of_a_carrier": {"charge_before": 0, "captures": "hole", "zero_phonon_line_eV": 5.78, "relaxation_energy_eV": 3.37, "mean_phonon_energy_meV": 61, "huang_rhys_factor": null, "classical_barrier_to_nonradiative_capture_eV": 0.43, "emission_peak_if_radiative_eV": 2.41, "emission_width_at_300_K_eV": 1.17}}, "structure": {"cell": {"a": 4.933, "b": 8.82, "c": 8.209}, "sites": [["Si", "8c", 0.0906, 0.1639, 0.4372], ["O", "4a", 0.809, 0, 0], ["O", "4b", 0, 0.1542, 0.25], ["O", "8c", 0.161, 0.2181, 0.9515]], "relaxed_in": "r²SCAN", "starting_structure": "a calculated one from the Materials Project"}, "ground_state": {"method": "r²SCAN", "program": "our DFT code", "energy_above_hull_meV_per_atom": 9, "magnetic_order": "none"}, "notes_on_the_results": {"notes": ["Aligned by the mean electrostatic potential, HSE06's valence-band top lies 0.88 eV below r²SCAN's, and its conduction-band bottom 0.27 eV above r²SCAN's, whose gap is 6.34 eV with the supercell's settings. Unless it is said below, a deep level stays put while those edges move, so its depth changes by that edge's shift.", "At the level (+1/0) the electron is localised on and around one Si (one with 4 O neighbours). Its energy is taken from the orbital that it fills, in the distorted cell with that orbital empty, since r²SCAN would spread it out, and moves with the conduction-band bottom from r²SCAN to HSE06. It isn't known whether the defect can turn negative, since no starting structure put a second electron into the first one's distortion.", "At a charge of +1, it has 5 O at 2.00 to 2.39 Å. At a charge of 0 the defect has the localised electron. 42% of its orbital is on one Si, with 42% in all on two O nearby. The Si's 4 bonds to O, of 1.59 to 1.64 Å, lengthen by between 0.07 and 0.16 Å. The Si moves 0.40 Å relative to those neighbours.", "From its element at 0 K, whatever else that would form, it costs 1.46 eV less.", "At a charge of 0 the defect can capture a hole from the valence-band top, which frees 5.78 eV. The atoms then move, by 9.6 amu^½ Å in mass-weighted distance, and give 3.37 eV to phonons, so the emission peaks at 2.41 eV. Of that relaxation, 0.38 eV is the correction for the cell's size, mostly for the ions' polarisation beyond it. The motion and its forces are only those within the cell. By the forces that set off that motion, the phonons' mean energy is 61 meV, and so the Huang–Rhys factor is 55. That makes the band 1.07 eV wide at half its height in the cold, and 1.17 eV at 300 K. The two states' parabolas cross 0.43 eV up, which is the classical barrier to capture without light. Any error in HSE06's gap passes into these energies. Stiff modes rule the phonons' mean energy, and far softer ones the atoms' motion, so that Huang–Rhys factor can't be trusted. The hole is taken from its band's edge, though by this method it first traps itself in this crystal, by 0.66 eV, which would lower the zero-phonon line by as much. In our tests in GaN, this method's emission peaks were 0.15 to 0.9 eV too low.", "At a charge of +1 and −1 at least one starting structure didn't settle, or rearranged the whole cell, and is left out.", "O₂ is taken as no richer than at 1000 K and 1 bar, and all else is at 0 K. With the Fermi level less than 3.99 eV above the valence-band top its energy is below zero, so it would form until it had pushed the Fermi level back.", "The remaining notes are on the crystal's structure and ground state.", "The crystal's relaxation began in space group P2_1 with 12 atoms in the primitive cell, and ended within 0.03 Å of the higher symmetry of space group C222_1.", "The crystal lies 9 meV per atom above another structure of this formula, a measured one (COD 9005017) in space group P3_221."], "on_the_method": {"known_error": "This sort of defect wasn't checked systematically, but donors' levels deeper than 0.1 eV were 0.4 eV from measured ones on average, and anion vacancies' 0.6 eV; formation energies were 0.5 eV off for Schottky and Frenkel pairs, nearly all in halides, and a like calculation of neutral oxygen vacancies was 0.8 eV off."}}, "run_times": {"this_property": ["Our DFT code, r²SCAN single point, 2 runs (12 atoms): 14 s (48 k-points) and 34 s (256 k-points) on 4 vCPUs (AMD EPYC).", "Our DFT code, HSE06 single point with band energies (12 atoms, 32 k-points, bands at 1 k-point): 30 s on 16 vCPUs (AMD EPYC).", "Our DFT code, r²SCAN single point with band energies (12 atoms, 108 k-points, bands at 4 k-points): 21 s on 4 vCPUs (AMD EPYC).", "Our DFT code, r²SCAN DFPT Γ-point phonons, permittivity and Born charges with their ground state (12 atoms, 48 k-points, further k-points of its own for the field's response): 19 s on 16 vCPUs (AMD EPYC).", "pydefect, finite-size charge corrections, 14 runs: 2 to 3 s each on 4 vCPUs (AMD EPYC), summing to 31 s.", "Its runs, timed or not, include those on the perfect crystal, and any on an element, but not those behind its hull of competing phases."]}}